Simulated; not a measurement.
{"formula": "PrZn3As3", "space_group": "P6_3/mmc", "property": "relaxed structure and formation energy", "method": {"name": "r²SCAN", "program": "our DFT code", "known_error": "On compounds of trivalent lanthanides with 4f in the core in our tests, it missed measured volumes by 1.5% and five formation enthalpies by 0.1 eV per atom on average. Its competing phases and elements may have used any of our builds. Put on one zero, their energies agreed within 0.13 meV per atom in nine of ten, but about one magnetic run in fifty ended in another state."}, "notes": ["A learned potential took the relaxation's first steps, and DFT finished it. No distortion of lower symmetry was looked for, except any that an order of spins or orbitals brings, so the crystal may be unstable against one.", "The hull is built from a list of measured and predicted phases of these elements, in the same method. Most of those were relaxed by a learned potential and then loosely by DFT, which in a few left the potential's cell as it was.", "A label such as Zn1 counts that element's sites, in the structure's order.", "The formation energy is relative to double hcp Pr, hcp Zn and black As (not its usual form).", "Pr is calculated as trivalent, with its 4f electrons held in the core, so their moment and levels are left out. Its PAW file is pslibrary's, regenerated with an added f projector that was set by agreement with VASP.", "Holding 4f in the core leaves false steps in formation energy from one lanthanide to the next. The energy above the hull mostly cancels these steps. A frozen 4f shell overstates the lanthanides' contraction. In our r²SCAN tests against measured cells, insulators' volumes were typically 2% too large with Pr or Nd and 1 to 2% too small with Dy to Tm, against 0.5% too large with Y, La or Lu."], "caution": "Some of these results are doubtful; see the notes after them.", "structure": {"cell": {"a": 4.167, "c": 20.694}, "sites": [["Pr", "2a", 0, 0, 0], ["Zn", "2c", "1/3", "2/3", 0.25], ["Zn", "4f", "1/3", "2/3", 0.6298], ["As", "2d", "1/3", "2/3", 0.75], ["As", "4f", "1/3", "2/3", 0.0886]], "relaxed_in": "r²SCAN", "before_relaxation": {"source": "a guess, made by putting other elements into another crystal's structure, and relaxing or resizing it with learned potentials", "space_group": "P6_3/mmc", "cell": {"a": 4.169, "c": 20.678}, "sites": [["Pr", "2a", 0, 0, 0], ["Zn", "2c", "1/3", "2/3", 0.25], ["Zn", "4f", "1/3", "2/3", 0.6285], ["As", "2d", "1/3", "2/3", 0.75], ["As", "4f", "1/3", "2/3", 0.0881]]}}, "values": {"formation_energy_eV_per_atom": -0.676, "energy_above_hull_meV_per_atom": 0, "band_gap_eV": 0.12, "gap_is_direct": false, "least_direct_gap_eV": 0.75, "density_g_per_cm3": 6.0, "volume_Å3_per_atom": 22.23, "magnetic_order_without_4f_moments": "none", "dimensions_of_bonding": 3, "is_polar": false, "nearest_neighbours_Å": {"Zn–As": 2.41, "Pr–As": 3.02}, "neighbours": {"Pr": "6 As at 3.02 Å [PrAs₆ octahedron]", "Zn1": "3 As at 2.41 Å [ZnAs₃ trigonal plane]", "Zn2": "4 As (1 at 2.49 and 3 at 2.55 Å) [ZnAs₄ tetrahedron]", "As1": "5 Zn (3 at 2.41 and 2 at 2.49 Å)", "As2": "3 Zn at 2.55 Å and 3 Pr at 3.02 Å"}, "shortest_distances_of_other_pairs_Å": {"Zn–Zn": 3.46, "Pr–Zn": 3.61}, "lowest_mixture_of_other_formulas": [{"formula": "Zn3As2", "space_group": "I4_1/acd", "share_of_atoms": 0.714, "formation_energy_eV_per_atom": -0.221, "structure_is_from": "the Materials Project"}, {"formula": "PrAs", "space_group": "Fm-3m", "share_of_atoms": 0.286, "formation_energy_eV_per_atom": -1.77, "structure_is_from": "the Materials Project"}], "energy_above_that_mixture_meV_per_atom": -12}, "notes_on_the_results": {"notes": ["With a gap as narrow as this crystal's, r²SCAN can put the wrong valley lowest, as it does in Ge.", "Through its 6 As, Pr shares edges with 6 Pr and 6 Zn, and corners with 6 Zn. Through its 3 As, Zn1 shares corners with 12 Zn (Zn–As–Zn 90 to 120°). Through its 4 As, Zn2 shares edges with 3 Pr, and corners with 3 Pr and 10 Zn (Zn–As–Zn 90 to 180°).", "Another structure of this formula, one from the Materials Project in space group Ama2, lies 2 meV per atom below the crystal, which counts as a tie, and has nearly the same volume.", "The relaxed crystal is itself among the listed phases, one built by analogy with a form of PrZn₃P₃.", "No moments survive from a start with parallel spins.", "The band gap is indirect, from Γ to M. The least direct gap lies at Γ.", "In r²SCAN, a gap as narrow as this crystal's is often half the real one, or less."]}, "run_times": {"relaxation_and_ground_state": ["The learned potential PET-OMat, first guess at the structure, which DFT may not use (14 atoms): 10 s on 4 vCPUs (AMD EPYC).", "Our DFT code, r²SCAN single point, 5 runs (14 atoms): from 17 s (162 k-points) to 34 s (72 k-points, spin-polarised, light settings) on 4 vCPUs (Intel Xeon), summing to 2.0 min.", "Our DFT code, r²SCAN relaxation (14 atoms, 98 k-points, 5 steps): 12 s on 16 vCPUs (Intel Xeon).", "Our DFT code, r²SCAN single point with band energies (14 atoms, 128 k-points, bands at 67 k-points): 11 s on 16 vCPUs (Intel Xeon).", "Our DFT code, r²SCAN single point with band energies (14 atoms, 128 k-points, bands at 18 k-points): 17 s on 4 vCPUs (Intel Xeon).", "Together these used 16 vCPU-minutes."]}}